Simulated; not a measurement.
{"reaction": "[Co(H₂O)₆]²⁺ + C₂H₂N₃⁻ ⇌ [Co(C₂H₂N₃)(H₂O)₅]⁺ + H₂O", "what": "Binding of C₂H₂N₃⁻, to give Co(II) with 1 × 1,2,4-triazole, at a net charge of +1", "ligand": {"name": "1,2,4-triazole", "as_a_neutral_molecule": "C₂H₃N₃", "SMILES_without_its_movable_protons,_and_with_its_donors_numbered": "c1[n:3]c[n-:1][n:2]1"}, "about": "An equilibrium in water at 25 °C and infinite dilution, of the sort that decides what wet etches, cleans and polishes dissolve and keep in solution. A complex here has one central atom, and is given in its lowest form found, with whatever number of bound waters that has. Ions and ligands are crossed to fill series, so many of these species would really precipitate, polymerise or react further, or form too slowly to be seen, and none of that is considered.", "series": ["Binding of C₂H₂N₃⁻, to give M(II) with 1 × 1,2,4-triazole, at a net charge of +1", "Binding of L, with a charge of −1, to give Co(II) with 1 × L, at a net charge of +1", "Binding of C₂H₂N₃⁻, to give Co(II) with n × 1,2,4-triazole, at a net charge of +2 − n"], "method": {"solvent": "There are two models of the water, both inside a continuum. The fuller one gives each solute 12 explicit outer waters, beyond any that are bound to its centre. The other has no outer waters. The continuum has no hydrogen bonds, and hydrates small or highly charged ions too weakly, so without outer waters a reaction that neutralises charge is often too favourable by many powers of ten.", "structures": "The learned potential OrbMol-v2, with a cheap continuum and corrections from DFT, searched the number of bound waters, the donors, the protons' places, the shape and the conformation. The lowest forms were then relaxed in B3LYP-D4 by PySCF, in C-PCM water with SMD's radii, with def2-SVP on H to F, def2-TZVP on heavier atoms (less the main groups' f functions), and diffuse functions on N, chalcogens and halogens. They were ranked by their free energy in ωB97M-V, the main method, less 8 kJ/mol for each bound water, which is our estimate of its gain from outer waters. The lowest was given outer waters, as were any close second and any likely form with one or two more bound waters, which may last only among outer ones. The lowest of those was then taken, by that method and the potential's vibrations, or by DFT's own where those were in doubt. It's used in every method. The model with no outer waters uses the form from which that cluster was begun, which needn't be its own lowest. Except under its clusters, a species is described below as it is with no outer waters.", "outer_waters": "The learned potential searched about 250 arrangements of the outer waters on that form, and B3LYP-D4 relaxed the whole of the likeliest cluster in which the solute keeps its protons and ligands. Its vibrations are from one-sided differences of DFT's forces, less the potential's estimate of their anharmonic error. A solute X has the chemical potential of X(H₂O)₁₂, less that of (H₂O)₁₂ at a twelfth of the liquid's concentration. One minimum so stands for the liquid's many arrangements. Bound waters may come off as it relaxes, which leaves more than 12 outer ones, and those further ones are subtracted at water's own chemical potential. The solute's conformation isn't searched again among the waters, so it may keep an inner hydrogen bond that they would really open. A free ligand, or an ion with only water's ligands, usually has the mean of two or three independent searches. Any CCSD(T) value with outer waters is ωB97M-V's, plus what CCSD(T) changes in the reaction without them, in which each proton is for this counted as H₃O⁺ less H₂O. There is none if a species has another form among the waters.", "free_energies": "All methods share the terms for nuclear motion: a rigid rotor with B3LYP-D4's unscaled harmonic vibrations, from differences of its forces, with Grimme's free-rotor entropy for modes under about 100 cm⁻¹. Small imaginary wavenumbers, which waters' nearly free turns often give, count as real. The terms include the spin's multiplicity and the symmetry number, which for a complex and its clusters is that of its donors on the nearest ideal polyhedron, halved if it's chiral and its ligand isn't. A linear complex has the whole molecule's, if that is larger. Other forms, conformers and orbital degeneracy aren't counted. Solutes are at 1 mol/L, and water is the pure liquid.", "energies": "Final energies are single points by PySCF, in the def2-TZVPD basis with density fitting, in SMD's continuum of water at 25 °C, with SMD18's radii for Br and I and at least 2 Å for each metal. Elements past Kr have def2's scalar-relativistic core potentials, and there is no other relativity, no spin–orbit coupling and no counterpoise correction. The second continuum is C-PCM, with 1.2 times the van der Waals radii (1.32 Å for H, and at least 2.4 Å for metals) and no surface tensions. The values in a vacuum are on the same structures. There most ions with two or more negative charges don't bind their last electrons, which only the basis holds in. Open shells are unrestricted. Several fillings of the centre's open shell were tried where its levels lie close.", "water": "With outer waters, a water molecule's chemical potential is the step from (H₂O)₁₂ to (H₂O)₁₃, by the means of about 16 searches of each. Without them, it's that of one molecule in the continuum, at 55.34 mol/L.", "properties": "Charges, spins and Wiberg's bond orders are of ωB97M-V's orbitals in SMD, in intrinsic atomic orbitals that are built on the free atoms' Hartree–Fock orbitals. The frontier levels are that calculation's too, where the lowest empty one is often a diffuse state, and the dipole is about the centre of mass.", "tests": "Of 464 species that were searched again with twice the starts, 13 came out over 14 kJ/mol lower with outer waters, which is 2.5 powers of ten in a constant, and 13 as much higher. The largest fall was 25 kJ/mol. Of 925 searches of outer waters on ions that had several, 1 ended over 25 kJ/mol above their middle one, or the lower of two. Such a stray is left out, but wouldn't be noticed in a complex with a ligand, which nearly always has only one. In 189 reactions with no outer waters, ωB97M-V/def2-QZVPPD was 2.9 kJ/mol from the main method on average (4.2% of their free energies' mean size). In 189 reactions with no outer waters, ωB97M-V by Psi4 was 0.9 kJ/mol from the main method on average (1.3% of their free energies' mean size).", "runs": "The runs below include those on rival forms, whose warnings needn't apply to the forms that are used."}, "results": [{"model": "with 12 outer waters", "equation": "[Co(H₂O)₆]²⁺ + C₂H₂N₃⁻ ⇌ [Co(C₂H₂N₃)(H₂O)₅]⁺ + H₂O", "known_error": "Against 553 binding constants that were measured, or follow from measured constants, ωB97M-V's values with 12 outer waters were 2.5 powers of ten off on average (50% of their mean size), with a mean error of +1.8. The other methods' average misses were: PBE0-D3(BJ) 3.3, r²SCAN-D4 2.9, CCSD(T) 2.5 (on 131). Between like-charged cases that differ only in the ion or the ligand, the 2741 changes were off by 67% of their measured mean size, and 92% of the 1754 of a power of ten or more had the right sign. Within one oxidation state, the 2708 changes were off by 67% of their measured mean size, and 92% of the 1736 of a power of ten or more had the right sign. The check of ωB97M-V, whose marks were 2 powers of ten, 50% and 85%, was missed. For the 270 with a ligand that we class, like this one, as binding by one donor, the mean error was +0.3, with a standard deviation of 1.9. For the 137 with this case's charges, the mean error was +1.3, with a standard deviation of 2.0. For the 52 with this ion, the mean error was +2.8, with a standard deviation of 2.4. Too few have this ligand to give an error for those.", "scatter": "Independent searches of one solute's outer waters scatter by about 6 kJ/mol, which here is a standard deviation of about 1.3 in the value.", "log₁₀ K of binding": {"ωB97M-V": 6.0, "PBE0-D3(BJ)": 7.0, "r²SCAN-D4": 6.8}, "agreement": "The 3 methods agree in sign, and span 1.0, or 17% of ωB97M-V's value. They share the structures and the model of the water, whose errors aren't in that spread."}, {"model": "with no outer waters", "equation": "[Co(H₂O)₆]²⁺ + C₂H₂N₃⁻ ⇌ [Co(C₂H₂N₃)(H₂O)₅]⁺ + H₂O", "known_error": "Against 553 binding constants that were measured, or follow from measured constants, ωB97M-V's values with no outer waters were 9.3 powers of ten off on average (185% of their mean size), with a mean error of +9.3. The other methods' average misses were: PBE0-D3(BJ) 10.0, r²SCAN-D4 10.1, LC-ωPBE-D3(BJ) 10.4, CCSD(T) 9.1 (on 188). Between like-charged cases that differ only in the ion or the ligand, the 2741 changes were off by 121% of their measured mean size, and 93% of the 1754 of a power of ten or more had the right sign. Within one oxidation state, the 2708 changes were off by 120% of their measured mean size, and 93% of the 1736 of a power of ten or more had the right sign. The check of ωB97M-V, whose marks were 2 powers of ten, 50% and 85%, was missed. For the 270 with a ligand that we class, like this one, as binding by one donor, the mean error was +6.9, with a standard deviation of 5.1. For the 137 with this case's charges, the mean error was +7.7, with a standard deviation of 4.2. For the 52 with this ion, the mean error was +7.8, with a standard deviation of 5.1. Too few have this ligand to give an error for those.", "log₁₀ K of binding": {"ωB97M-V": 9.3, "PBE0-D3(BJ)": 10.5, "r²SCAN-D4": 10.3, "LC-ωPBE-D3(BJ)": 10.7}, "agreement": "The 4 methods agree in sign, and span 1.4, or 15% of ωB97M-V's value. They share the structures and the model of the water, whose errors aren't in that spread.", "in_another_continuum": {"ωB97M-V in C-PCM": 12.2}}], "free_energy's_parts_kJ_per_mol": {"ωB97M-V energy in a vacuum": -869.0, "ωB97M-V SMD solvation": 799.5, "B3LYP-D4 nuclear motion, with spin and symmetry": 16.6, "total with no outer waters": -52.8, "ωB97M-V change to the model with outer waters": 18.6, "total with 12 outer waters": -34.2}, "species": [{"species": "[Co(H₂O)₆]²⁺", "spin": "quartet", "spins_tried": ["quartet"], "ωB97M-V_⟨S²⟩": 3.754, "coordination_number": 6, "shape": "octahedral", "bonds_to_the_centre": [{"donor": "H₂O", "B3LYP-D4_lengths_Å": [2.112, 2.113, 2.113, 2.126, 2.126, 2.126], "ωB97M-V_bond_orders": [0.16, 0.16, 0.16, 0.16, 0.16, 0.16]}], "ωB97M-V_charges_e": {"Co": 1.44, "H₂O, on average": 0.09}, "ωB97M-V_spin_on_the_centre": 2.8, "most_positive_proton": {"on": "O", "ωB97M-V_charge_e": 0.436, "B3LYP-D4_bond_length_Å": 0.971}, "ωB97M-V_levels_eV": {"highest filled": -10.672, "lowest empty": 0.311}, "ωB97M-V_dipole_D": 8.37, "ωB97M-V_SMD_solvation_energy_kJ_per_mol": -928.8, "B3LYP-D4_zero_point_energy_kJ_per_mol": 384.8, "B3LYP-D4_symmetric_stretch_of_the_bonds_to_the_centre_cm⁻¹": 346, "symmetry_number": 24, "searched": {"relaxations by the learned potential": 396, "constitutions ranked by DFT": 13, "forms that DFT began to relax": 12}, "other_forms": [{"form": "[Co(H₂O)₅]²⁺", "spin": "quartet", "shape": "trigonal bipyramidal", "donors": {"H₂O": 5}, "free_energy_above_it_with_no_outer_waters_kJ_per_mol": {"ωB97M-V": 27.5, "PBE0-D3(BJ)": 23.6, "r²SCAN-D4": 29.8, "LC-ωPBE-D3(BJ)": 21.7}}], "its_clusters_with_outer_waters": [{"hydrogen_bonds_given_to_the_outer_waters": 12, "hydrogen_bonds_taken_from_them": 6, "ωB97M-V_charge_on_them_e": 0.52, "B3LYP-D4_bonds_to_the_centre_Å": {"H₂O": [2.138, 2.142, 2.143, 2.153, 2.156, 2.156]}, "ωB97M-V_chemical_potential_less_that_with_no_outer_waters_kJ_per_mol": -12.3}, {"hydrogen_bonds_given_to_the_outer_waters": 12, "hydrogen_bonds_taken_from_them": 3, "ωB97M-V_charge_on_them_e": 0.63, "B3LYP-D4_bonds_to_the_centre_Å": {"H₂O": [2.072, 2.134, 2.137, 2.148, 2.15, 2.172]}, "ωB97M-V_chemical_potential_less_that_with_no_outer_waters_kJ_per_mol": -23.4}, {"hydrogen_bonds_given_to_the_outer_waters": 12, "hydrogen_bonds_taken_from_them": 4, "ωB97M-V_charge_on_them_e": 0.59, "B3LYP-D4_bonds_to_the_centre_Å": {"H₂O": [2.073, 2.13, 2.151, 2.156, 2.162, 2.167]}, "ωB97M-V_chemical_potential_less_that_with_no_outer_waters_kJ_per_mol": -14.9}]}, {"species": "C₂H₂N₃⁻", "spin": "singlet", "ωB97M-V_most_negative_donor's_charge_e": -0.59, "ωB97M-V_levels_eV": {"highest filled": -8.718, "lowest empty": 1.542}, "ωB97M-V_dipole_D": 2.23, "ωB97M-V_SMD_solvation_energy_kJ_per_mol": -270.0, "B3LYP-D4_zero_point_energy_kJ_per_mol": 122.0, "symmetry_number": 2, "searched": {"relaxations by the learned potential": 132, "constitutions ranked by DFT": 1, "forms that DFT began to relax": 1}, "its_clusters_with_outer_waters": [{"hydrogen_bonds_given_to_the_outer_waters": 0, "hydrogen_bonds_taken_from_them": 5, "ωB97M-V_charge_on_them_e": -0.41, "ωB97M-V_chemical_potential_less_that_with_no_outer_waters_kJ_per_mol": -3.3}, {"hydrogen_bonds_given_to_the_outer_waters": 0, "hydrogen_bonds_taken_from_them": 5, "ωB97M-V_charge_on_them_e": -0.39, "ωB97M-V_chemical_potential_less_that_with_no_outer_waters_kJ_per_mol": -5.6}, {"hydrogen_bonds_given_to_the_outer_waters": 0, "hydrogen_bonds_taken_from_them": 5, "ωB97M-V_charge_on_them_e": -0.4, "ωB97M-V_chemical_potential_less_that_with_no_outer_waters_kJ_per_mol": -9.1}]}, {"species": "[Co(C₂H₂N₃)(H₂O)₅]⁺", "spin": "quartet", "spins_tried": ["quartet"], "ωB97M-V_⟨S²⟩": 3.755, "coordination_number": 6, "shape": "octahedral", "opposite_each_other": ["H₂O and H₂O", "H₂O and H₂O", "H₂O and ring N (like atom 1) of C₂H₂N₃"], "bonds_to_the_centre": [{"donor": "ring N (like atom 1) of C₂H₂N₃", "B3LYP-D4_lengths_Å": [2.051], "ωB97M-V_bond_orders": [0.26]}, {"donor": "H₂O", "B3LYP-D4_lengths_Å": [2.137, 2.14, 2.151, 2.154, 2.178], "ωB97M-V_bond_orders": [0.15, 0.15, 0.15, 0.14, 0.14]}], "ωB97M-V_charges_e": {"Co": 1.41, "C₂H₂N₃": -0.75, "H₂O, on average": 0.07}, "ωB97M-V_spin_on_the_centre": 2.79, "most_positive_proton": {"on": "O", "ωB97M-V_charge_e": 0.434, "B3LYP-D4_bond_length_Å": 0.971}, "ωB97M-V_levels_eV": {"highest filled": -9.431, "lowest empty": 0.488}, "ωB97M-V_dipole_D": 15.53, "ωB97M-V_SMD_solvation_energy_kJ_per_mol": -368.5, "B3LYP-D4_zero_point_energy_kJ_per_mol": 449.0, "symmetry_number": 4, "searched": {"relaxations by the learned potential": 704, "constitutions ranked by DFT": 90, "forms that DFT began to relax": 23}, "other_forms": [{"form": "[Co(C₂H₂N₃)(H₂O)₄]⁺", "spin": "quartet", "shape": "trigonal bipyramidal", "donors": {"ring N (like atom 1) of C₂H₂N₃": 1, "H₂O": 4}, "free_energy_above_it_with_no_outer_waters_kJ_per_mol": {"ωB97M-V": 14.0, "PBE0-D3(BJ)": 9.3, "r²SCAN-D4": 12.8, "LC-ωPBE-D3(BJ)": 7.8}}, {"form": "[Co(C₂H₃N₃)(OH)(H₂O)₃]⁺", "spin": "quartet", "shape": "trigonal bipyramidal", "donors": {"ring N (like atom 1) of C₂H₃N₃": 1, "OH": 1, "H₂O": 3}, "the_ligands'_movable_protons_are_on": {"ring N (like atom 3)": 1}, "free_energy_above_it_with_no_outer_waters_kJ_per_mol": {"ωB97M-V": 24.2, "PBE0-D3(BJ)": 19.4, "r²SCAN-D4": 16.6, "LC-ωPBE-D3(BJ)": 12.0}}], "B3LYP-D4_harmonic_wavenumbers_cm⁻¹": "77i 32 44 61 68 95 108 115 120 126 130 141 152 180 187 217 228 245 289 298 308 330 366 371 385 392 422 523 534 545 547 551 677 704 886 893 918 993 1033 1098 1189 1216 1316 1333 1428 1529 1572 1578 1579 1581 1582 3174 3238 3246 3749 3750 3752 3753 3800 3825 3827 3828 3828", "B3LYP-D4_atoms_Å": "Co 0.000 0.000 0.000; C -1.733 -0.907 3.597; N -2.802 -0.179 3.198; C -2.428 0.234 1.975; N -1.212 -0.208 1.641; N -0.758 -0.950 2.693; H -1.663 -1.414 4.560; H -3.030 0.858 1.314; O -0.926 -1.698 -0.942; O 1.341 0.028 -1.668; O -1.277 1.251 -1.201; O 0.954 1.752 0.766; O 1.385 -1.220 1.155; H -1.031 -2.480 -0.377; H -0.494 -2.017 -1.751; H 2.268 0.228 -1.461; H 1.094 0.641 -2.379; H -1.378 2.151 -0.853; H -2.183 0.910 -1.282; H 1.616 2.163 0.186; H 1.391 1.647 1.627; H 1.555 -2.096 0.774; H 0.787 -1.371 1.942", "its_clusters_with_outer_waters": [{"hydrogen_bonds_given_to_the_outer_waters": 9, "hydrogen_bonds_taken_from_them": 7, "ωB97M-V_charge_on_them_e": 0.19, "B3LYP-D4_bonds_to_the_centre_Å": {"ring N (like atom 1) of C₂H₂N₃": [2.077], "H₂O": [2.152, 2.163, 2.168, 2.168, 2.175]}, "ωB97M-V_chemical_potential_less_that_with_no_outer_waters_kJ_per_mol": -13.3}], "the_first_cluster's_B3LYP-D4_atoms_Å": "Co 0.000 0.000 0.000; C -1.719 -1.419 3.479; N -2.310 -0.208 3.578; C -1.921 0.406 2.444; N -1.145 -0.372 1.693; N -1.011 -1.558 2.363; H -1.813 -2.209 4.225; H -2.197 1.421 2.161; O -0.977 -1.567 -1.127; O 1.459 0.217 -1.589; O -1.252 1.462 -0.998; O 0.822 1.700 1.032; O 1.355 -1.469 0.858; H -1.074 -2.397 -0.588; H -0.444 -1.817 -1.919; H 2.371 0.268 -1.203; H 1.324 1.079 -2.048; H -1.518 2.181 -0.376; H -2.077 1.038 -1.344; H 1.532 2.207 0.571; H 1.134 1.517 1.957; H 1.676 -2.163 0.210; H 0.784 -1.914 1.516; O 0.710 2.700 -2.460; H -0.150 2.399 -2.085; H 0.541 2.973 -3.374; O 1.694 1.120 3.524; H 1.059 0.516 3.939; H 2.421 0.542 3.193; O 3.497 -0.358 2.078; H 2.755 -0.881 1.678; H 4.131 -1.007 2.417; O 0.896 -2.003 -3.046; H 0.863 -1.972 -4.014; H 1.227 -1.125 -2.740; O -1.345 3.419 0.912; H -0.506 2.939 1.103; H -1.070 4.272 0.543; O 2.615 3.121 -0.504; H 2.842 4.036 -0.282; H 2.004 3.166 -1.274; O -1.246 -3.664 0.554; H -1.108 -3.040 1.314; H -0.463 -4.236 0.549; O 4.730 -1.844 -1.398; H 5.005 -1.877 -2.326; H 4.517 -0.902 -1.227; O 3.920 0.667 -0.466; H 3.679 1.619 -0.480; H 3.859 0.391 0.478; O 2.343 -3.170 -0.933; H 3.222 -2.751 -1.102; H 1.832 -2.970 -1.744; O -4.021 0.733 5.518; H -3.377 0.401 4.828; H -3.472 1.208 6.160; O -3.256 -0.176 -1.794; H -3.462 -0.225 -2.739; H -2.548 -0.846 -1.645"}], "run_times": ["a search by a learned potential (OrbMol-v2, with a cheap continuum), with single points by B3LYP-D4 in C-PCM water in PySCF, 6 runs (3 to 23 atoms): 18 to 964 s each on 8 vCPUs (AMD EPYC, Intel Xeon).", "relaxation of the likeliest forms by B3LYP-D4 in C-PCM water, in PySCF, 6 runs (20 to 23 atoms): 571 to 2,170 s each on 8 vCPUs (AMD EPYC, Intel Xeon).", "a search by a learned potential (OrbMol-v2, with a cheap continuum), with single points and forces by B3LYP-D4 in C-PCM water in PySCF, 3 runs (22 to 26 atoms): 264 to 1,604 s each on 8 vCPUs (AMD EPYC).", "relaxation of the likeliest forms by B3LYP-D4 in C-PCM water, in PySCF, 2 runs (3 to 7 atoms): 17 to 32 s each on 4 vCPUs (AMD EPYC).", "vibrations by B3LYP-D4 in C-PCM water, in PySCF, 2 runs (3 to 7 atoms): 5 to 80 s each on 4 vCPUs (AMD EPYC).", "def2-TZVPD single points in PySCF, in four functionals in SMD water, and in ωB97M-V also in C-PCM and a vacuum, 15 runs (3 to 23 atoms): 11 to 1,137 s each on 4 vCPUs (AMD EPYC, Intel Xeon).", "vibrations by B3LYP-D4 in C-PCM water, in PySCF, 5 runs (16 to 23 atoms): 251 to 1,005 s each on 16 vCPUs (AMD EPYC, Intel Xeon).", "a search of outer waters by a learned potential (OrbMol-v2, with a cheap continuum), 7 runs (43 to 59 atoms): 676 to 1,168 s each on 32 vCPUs (AMD EPYC, Intel Xeon).", "relaxation with outer waters by B3LYP-D4 in C-PCM water, in PySCF, 6 runs (43 to 55 atoms): 467 to 1,806 s each on 16 vCPUs (AMD EPYC, Intel Xeon).", "vibrations with outer waters by B3LYP-D4 in C-PCM water, in PySCF, 16 runs (43 to 59 atoms): 1,155 to 2,251 s each on 32 vCPUs (AMD EPYC, Intel Xeon).", "def2-TZVPD single points in PySCF, in three functionals in SMD water, 6 runs (43 to 55 atoms): 516 to 1,709 s each on 16 vCPUs (AMD EPYC).", "relaxation with outer waters by B3LYP-D4 in C-PCM water, in PySCF (59 atoms): 2,101 s on 32 vCPUs (AMD EPYC).", "def2-TZVPD single points in PySCF, in three functionals in SMD water (59 atoms): 1,428 s on 32 vCPUs (Intel Xeon)."]}